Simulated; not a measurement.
{"formula": "ZrOS", "space_group": "P4/nmm", "property": "refractive index and optical absorption", "method": {"name": "r²SCAN by independent particles, moved to HSE06's gap, without excitons, local fields, phonons or spin–orbit coupling", "program": "dft", "known_error": "In our tests on 54 crystals with direct gaps over 1.2 eV, it missed the refractive index measured below the gap by 3% on average, while Abbe numbers were about a quarter too high, and absorption near the edge was often only half the measured."}, "notes": ["The onsets share the error of HSE06's gap. In our tests on 150 semiconductors to which it gave 1 to 4 eV, HSE06 missed the measured gap by 0.3 eV on average, and was up to about 1 eV too narrow in ionic ones.", "The remaining notes are on the crystal's structure and ground state.", "A real form can lie above another if it is made at high pressure or temperature. DFT can also misrank two forms, as r²SCAN puts rutile above anatase, and hcp Co above bcc.", "The gap in r²SCAN is typically 20 to 30% too narrow, by our tests."], "caution": "Some of these results are doubtful; see the notes after them.", "values": {"refractive_index_at_long_wavelengths": 2.94, "electronic_permittivity": 8.64, "refractive_index_at_589_nm": 3.2, "refractive_index_at_589_nm_by_polarisation": {"across c": 3.23, "along c": 3.13}, "birefringence_at_long_wavelengths": 0.046, "birefringence_at_589_nm": 0.106, "abbe_number": null, "onset_of_direct_absorption_at_1_per_μm_eV": 2.44, "onset_above_band_gap_eV": 0.78, "onset_of_direct_absorption_at_10_per_μm_eV": 3.14, "direct_absorption_at_589_nm_per_μm": 0.45, "efficiency_of_an_ideal_solar_cell_0.5_μm_thick_by_direct_absorption_percent": 13.6}, "structure": {"origin_choice": 2, "cell": {"a": 3.601, "c": 6.377}, "sites": [["Zr", "2c", 0.25, 0.25, 0.1958], ["O", "2a", 0.75, 0.25, 0], ["S", "2c", 0.25, 0.25, 0.6288]], "relaxed_in": "r²SCAN", "starting_structure": "a calculated one from the Materials Project"}, "ground_state": {"method": "r²SCAN", "program": "dft", "energy_above_hull_meV_per_atom": 29, "magnetic_order": "none"}, "notes_on_the_results": {"notes": ["Every transition is moved up by 0.47 eV, which makes the least direct gap 1.66 eV, as in HSE06. That is also its band gap.", "The transition across r²SCAN's least direct gap, at Γ, is forbidden or nearly so: its Kane energy 2|p|²/m is under 0.01 eV. The first transition at that point whose mean Kane energy is 1 eV or more lies 0.85 eV higher.", "Direct absorption that is under 1 per μm, but can still matter in a thick piece, begins at the least direct gap of 1.66 eV.", "Some polarisation reaches 1 per μm at 2.39 eV, and at 2.70 eV all of them do, a spread of 0.31 eV. By axis, it is first reached at 2.39 eV across c and 2.70 eV along c.", "Up to 9 eV, the mean ε₂, smoothed, has peaks of 13 at 5.1 eV and 14 at 5.9 eV.", "Light of 589 nm lies above the direct gap, so the index there is the real part of a complex one, which we haven't tested and which can change fast with the wavelength. The mean index rises by 0.2859 from 656 to 486 nm, for an Abbe number of 7.7, which doesn't count, since the crystal absorbs at or near those wavelengths.", "Sunlight (AM1.5G) offers 23.8 mA/cm² above the band gap of 1.66 eV, of which a film 500 nm thick on a mirror, with no reflection at its front, absorbs 11.1. With only the radiative loss of a perfect absorber with that gap, a film's efficiency would be 13.6%.", "The remaining notes are on the crystal's structure and ground state.", "The crystal lies 29 meV per atom above another structure of this formula, a measured one (COD 9009070) in space group P2_13."]}, "run_times": {"this_property": ["HSE06 single point (6 atoms, 216 k-points): 10 s on 16 vCPUs (AMD EPYC).", "r²SCAN single point with independent-particle optics, 2 runs (6 atoms, 192 k-points): 3 s (1 k-point for the optics, 19 empty bands) and 45 s (29 empty bands) on 4 vCPUs (AMD EPYC).", "Together these used 5.9 vCPU-minutes."]}}